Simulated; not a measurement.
{"formula": "Co5(HPO4)2(PO4)2·4H2O", "space_group": "C2/c", "property": "magnetic ground state among collinear orders", "method": {"name": "r²SCAN+U (U = 2.3 eV on Co)", "program": "dft", "known_error": "On oxides and halides with a U in our tests, it told rightly whether a magnet has a net moment or is an antiferromagnet in 158 of 184, missed measured ordered moments by 0.3 μB on average, and gave an order to 10 of 11 that really have none. Its competing phases and elements may have used any of our builds. Put on one zero, their energies agreed within 0.13 meV per atom in nine of ten, but about one magnetic run in fifty ended in another state."}, "notes": ["The moments are spins alone, and a site's is that within a sphere whose radius is about 0.4 of its atom's shortest bond.", "A label such as Co1 counts that element's sites, in the structure's order.", "In our tests on oxides, the gap in r²SCAN with a U missed measured ones by 0.5 eV on average, and was about as often too wide as too narrow."], "caution": "Some of these results are doubtful; see the notes after them.", "structure": {"cell": {"a": 17.268, "b": 8.925, "c": 9.293, "beta": 96.52}, "sites": [["Co", "4e", 0, 0.1007, 0.25], ["Co", "8f", 0.1751, 0.0232, 0.8697], ["Co", "8f", 0.1843, 0.4145, 0.8136], ["H", "8f", 0.0237, 0.2788, 0.0156], ["H", "8f", 0.0364, 0.4387, 0.8567], ["H", "8f", 0.067, 0.4121, 0.2809], ["H", "8f", 0.2018, 0.3726, 0.5229], ["H", "8f", 0.2357, 0.1493, 0.5905], ["P", "8f", 0.083, 0.1789, 0.592], ["P", "8f", 0.1611, 0.2598, 0.1286], ["O", "8f", 0.0103, 0.2855, 0.5809], ["O", "8f", 0.0743, 0.2656, 0.1605], ["O", "8f", 0.0781, 0.0657, 0.7134], ["O", "8f", 0.0805, 0.4943, 0.3494], ["O", "8f", 0.0836, 0.1044, 0.4433], ["O", "8f", 0.1563, 0.2739, 0.6334], ["O", "8f", 0.1643, 0.2334, 0.9646], ["O", "8f", 0.2024, 0.1299, 0.2159], ["O", "8f", 0.2033, 0.406, 0.1744], ["O", "8f", 0.2407, 0.4251, 0.469]], "relaxed_in": "r²SCAN+U (U = 2.3 eV on Co)", "starting_structure": "a calculated one from the Materials Project"}, "values": {"magnetic_order": "ferrimagnetic", "kind_of_order_is_decided_in_this_method": true, "net_moment_μB_per_formula_unit": 3.0, "magnetisation_T": 0.098, "site_moments_μB": {"Co1": 2.64, "Co2": -2.64, "Co3": 2.62}, "list_of_orders": [{"order": "the ground state's order (spins opposed in all of the Co2–Co3 pairs at 3.27 Å and all of the Co1–Co2 pairs at 3.29 Å)", "energy_meV_per_magnetic_atom": -3.0}, {"order": "spins opposed in all of the Co2–Co3 pairs at 3.27 Å and half of the Co1–Co2 pairs at 3.29 Å", "energy_meV_per_magnetic_atom": -3.0}, {"order": "spins opposed in all of the Co2–Co3 pairs at 3.27 Å and none of the Co1–Co2 pairs at 3.29 Å", "energy_meV_per_magnetic_atom": -2.8}, {"order": "parallel spins", "energy_meV_per_magnetic_atom": 0}]}, "ground_state": {"method": "r²SCAN+U", "program": "dft", "energy_above_hull_meV_per_atom": 0}, "notes_on_the_results": {"notes": ["By their coarse meshes of k-points, the list's energies can be several meV off.", "Spins are opposed in all of the Co2–Co3 pairs at 3.27 Å and in all of the Co1–Co2 pairs at 3.29 Å.", "This is the lowest state found from 78 collinear starts. The list's distances and energies, per Co, are from rougher runs with fewer k-points, on the structure relaxed from parallel spins. With the full k-points, and relaxed only where that promised a gain, this state lies 3.0 meV per Co below parallel spins. Relaxing this order promised next to no gain, so its structure is the one to which the parallel start relaxed. The list leaves out further states, from −2.5 up.", "The electrons with a U may settle in several states, and this is the lowest that a search found in this cell."]}}